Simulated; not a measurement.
{"formula": "Ca2BN2Cl", "space_group": "Pnma", "property": "infrared spectrum", "method": {"name": "r²SCAN, from the harmonic vibrations at Γ and the Born charges", "program": "dft", "known_error": "In our tests of r²SCAN on 200 measured infrared and Raman lines of 41 crystals, half of the frequencies were within 1.6% and nine in ten within 7%, soft ones worst, but no intensity was compared with a measurement."}, "notes": ["By symmetry, the optical modes are 12Ag + 6B1g + 12B2g + 6B3g, seen in Raman spectra alone; 11B1u + 5B2u + 11B3u, seen in infrared spectra alone; and 6Au, seen in neither.", "Only a few kinds of bond are examined in naming a mode's motion, so it may also stretch others.", "The lines are at their harmonic, transverse frequencies. Stability away from Γ wasn't calculated. Intensities are areas, averaged over directions and for a mole of the formula as it's written. A relative one has the largest as 100, and is null where symmetry forbids the line. Brackets give the direction of the field that is absorbed. Only the main shares of the kinetic energy are given.", "The remaining notes are on the crystal's structure and ground state.", "The gap in r²SCAN is typically 20 to 30% too narrow, by our tests."], "values": {"infrared_active_lines": 27, "strongest_line_cm-1": 1716, "its_intensity_km_per_mol": 1965, "total_intensity_km_per_mol": 4405, "highest_polar_longitudinal_frequency_cm-1": 1791, "lines": [{"frequency_cm-1": 65, "symmetry": "B3u (∥ a)", "relative_intensity": 0, "raman_active": false, "kinetic_energy": "Ca 49%, Cl 28%, N 19%"}, {"frequency_cm-1": 77, "symmetry": "Ag", "relative_intensity": null, "raman_active": true, "kinetic_energy": "Ca 60%, N 17%, Cl 16%"}, {"frequency_cm-1": 86, "symmetry": "Au", "relative_intensity": null, "raman_active": false, "kinetic_energy": "Ca 72%, N 23%"}, {"frequency_cm-1": 88, "symmetry": "B3g", "relative_intensity": null, "raman_active": true, "kinetic_energy": "Ca 58%, N 18%, Cl 16%"}, {"frequency_cm-1": 100, "symmetry": "B1u (∥ c)", "relative_intensity": 0, "raman_active": false, "kinetic_energy": "Ca 66%, Cl 20%"}, {"frequency_cm-1": 102, "symmetry": "B2g", "relative_intensity": null, "raman_active": true, "kinetic_energy": "Ca 44%, Cl 39%"}, {"frequency_cm-1": 110, "symmetry": "Au", "relative_intensity": null, "raman_active": false, "kinetic_energy": "Cl 64%, Ca 26%"}, {"frequency_cm-1": 111, "symmetry": "B1g", "relative_intensity": null, "raman_active": true, "kinetic_energy": "Ca 74%, N 22%"}, {"frequency_cm-1": 125, "symmetry": "Ag", "relative_intensity": null, "raman_active": true, "kinetic_energy": "Ca 50%, Cl 43%"}, {"frequency_cm-1": 135, "symmetry": "B1g", "relative_intensity": null, "raman_active": true, "kinetic_energy": "Cl 86%"}, {"frequency_cm-1": 143, "symmetry": "B2u (∥ b)", "relative_intensity": 3, "raman_active": false, "kinetic_energy": "Cl 76%, Ca 17%"}, {"frequency_cm-1": 148, "symmetry": "B3g", "relative_intensity": null, "raman_active": true, "kinetic_energy": "Cl 80%"}, {"frequency_cm-1": 156, "symmetry": "B2g", "relative_intensity": null, "raman_active": true, "kinetic_energy": "Ca 71%, N 17%"}, {"frequency_cm-1": 156, "symmetry": "B3u (∥ a)", "relative_intensity": 0, "raman_active": false, "kinetic_energy": "Cl 56%, Ca 29%"}, {"frequency_cm-1": 156, "symmetry": "B1u (∥ c)", "relative_intensity": 0, "raman_active": false, "kinetic_energy": "Cl 62%, Ca 32%"}, {"frequency_cm-1": 160, "symmetry": "Au", "relative_intensity": null, "raman_active": false, "kinetic_energy": "Ca 48%, Cl 31%"}, {"frequency_cm-1": 161, "symmetry": "B2u (∥ b)", "relative_intensity": 0, "raman_active": false, "kinetic_energy": "Ca 81%, N 18%"}, {"frequency_cm-1": 163, "symmetry": "Ag", "relative_intensity": null, "raman_active": true, "kinetic_energy": "Cl 57%, Ca 38%"}, {"frequency_cm-1": 167, "symmetry": "B2g", "relative_intensity": null, "raman_active": true, "kinetic_energy": "Cl 71%, Ca 26%"}, {"frequency_cm-1": 173, "symmetry": "B1u (∥ c)", "relative_intensity": 4, "raman_active": false, "kinetic_energy": "Cl 68%, Ca 26%"}, {"frequency_cm-1": 178, "symmetry": "B3u (∥ a)", "relative_intensity": 0, "raman_active": false, "kinetic_energy": "Cl 66%, Ca 31%"}, {"frequency_cm-1": 182, "symmetry": "B1g", "relative_intensity": null, "raman_active": true, "kinetic_energy": "Ca 65%, N 16%"}, {"frequency_cm-1": 183, "symmetry": "B2g", "relative_intensity": null, "raman_active": true, "kinetic_energy": "Ca 53%, Cl 39%"}, {"frequency_cm-1": 190, "symmetry": "B3g", "relative_intensity": null, "raman_active": true, "kinetic_energy": "Ca 82%"}, {"frequency_cm-1": 196, "symmetry": "Ag", "relative_intensity": null, "raman_active": true, "kinetic_energy": "Ca 50%, Cl 30%, N 16%"}, {"frequency_cm-1": 198, "symmetry": "B1u (∥ c)", "relative_intensity": 2, "raman_active": false, "kinetic_energy": "Ca 83%"}, {"frequency_cm-1": 203, "symmetry": "B3u (∥ a)", "relative_intensity": 8, "raman_active": false, "kinetic_energy": "Ca 66%, Cl 22%"}, {"frequency_cm-1": 204, "symmetry": "Ag", "relative_intensity": null, "raman_active": true, "kinetic_energy": "Cl 49%, Ca 35%"}, {"frequency_cm-1": 227, "symmetry": "B2g", "relative_intensity": null, "raman_active": true, "kinetic_energy": "Ca 57%, Cl 39%"}, {"frequency_cm-1": 243, "symmetry": "B1u (∥ c)", "relative_intensity": 0, "raman_active": false, "kinetic_energy": "Ca 51%, N 34%"}, {"frequency_cm-1": 245, "symmetry": "B3u (∥ a)", "relative_intensity": 2, "raman_active": false, "kinetic_energy": "Ca 90%"}, {"frequency_cm-1": 254, "symmetry": "B2g", "relative_intensity": null, "raman_active": true, "kinetic_energy": "Ca 69%, N 26%"}, {"frequency_cm-1": 256, "symmetry": "Ag", "relative_intensity": null, "raman_active": true, "kinetic_energy": "Ca 97%"}, {"frequency_cm-1": 290, "symmetry": "Ag", "relative_intensity": null, "raman_active": true, "kinetic_energy": "N 69%, B 22%", "motion": "shifts BN₂ groups"}, {"frequency_cm-1": 291, "symmetry": "B3u (∥ a)", "relative_intensity": 14, "raman_active": false, "kinetic_energy": "Ca 57%, N 34%"}, {"frequency_cm-1": 294, "symmetry": "B2u (∥ b)", "relative_intensity": 22, "raman_active": false, "kinetic_energy": "N 47%, Ca 30%, B 24%", "motion": "shifts BN₂ groups"}, {"frequency_cm-1": 296, "symmetry": "B1u (∥ c)", "relative_intensity": 15, "raman_active": false, "kinetic_energy": "N 59%, Ca 27%"}, {"frequency_cm-1": 297, "symmetry": "B3g", "relative_intensity": null, "raman_active": true, "kinetic_energy": "N 50%, Ca 26%, B 24%", "motion": "shifts BN₂ groups"}, {"frequency_cm-1": 297, "symmetry": "Au", "relative_intensity": null, "raman_active": false, "kinetic_energy": "N 50%, Ca 28%, B 22%", "motion": "shifts BN₂ groups"}, {"frequency_cm-1": 300, "symmetry": "B1g", "relative_intensity": null, "raman_active": true, "kinetic_energy": "N 53%, Ca 25%, B 22%", "motion": "shifts BN₂ groups"}, {"frequency_cm-1": 303, "symmetry": "B2g", "relative_intensity": null, "raman_active": true, "kinetic_energy": "N 72%, B 20%", "motion": "shifts BN₂ groups"}, {"frequency_cm-1": 308, "symmetry": "Ag", "relative_intensity": null, "raman_active": true, "kinetic_energy": "N 44%, Ca 42%", "motion": "shifts BN₂ groups"}, {"frequency_cm-1": 318, "symmetry": "B3u (∥ a)", "relative_intensity": 6, "raman_active": false, "kinetic_energy": "N 60%, B 24%", "motion": "shifts BN₂ groups"}, {"frequency_cm-1": 330, "symmetry": "B1u (∥ c)", "relative_intensity": 10, "raman_active": false, "kinetic_energy": "N 60%, Ca 20%, B 18%", "motion": "shifts BN₂ groups"}, {"frequency_cm-1": 331, "symmetry": "B2g", "relative_intensity": null, "raman_active": true, "kinetic_energy": "Ca 48%, N 47%"}, {"frequency_cm-1": 354, "symmetry": "B1u (∥ c)", "relative_intensity": 0, "raman_active": false, "kinetic_energy": "N 50%, Ca 43%"}, {"frequency_cm-1": 355, "symmetry": "Ag", "relative_intensity": null, "raman_active": true, "kinetic_energy": "N 77%, Ca 19%", "motion": "turns BN₂ groups"}, {"frequency_cm-1": 355, "symmetry": "Au", "relative_intensity": null, "raman_active": false, "kinetic_energy": "N 68%, Ca 25%", "motion": "turns BN₂ groups"}, {"frequency_cm-1": 356, "symmetry": "B1g", "relative_intensity": null, "raman_active": true, "kinetic_energy": "N 69%, Ca 25%", "motion": "turns BN₂ groups"}, {"frequency_cm-1": 356, "symmetry": "B3g", "relative_intensity": null, "raman_active": true, "kinetic_energy": "N 75%, Ca 19%", "motion": "turns BN₂ groups"}, {"frequency_cm-1": 356, "symmetry": "B2u (∥ b)", "relative_intensity": 4, "raman_active": false, "kinetic_energy": "N 74%, Ca 20%", "motion": "turns BN₂ groups"}, {"frequency_cm-1": 358, "symmetry": "B3u (∥ a)", "relative_intensity": 2, "raman_active": false, "kinetic_energy": "N 78%", "motion": "turns BN₂ groups"}, {"frequency_cm-1": 386, "symmetry": "B2g", "relative_intensity": null, "raman_active": true, "kinetic_energy": "N 52%, B 24%, Ca 24%", "motion": "shifts BN₂ groups"}, {"frequency_cm-1": 589, "symmetry": "B1g", "relative_intensity": null, "raman_active": true, "kinetic_energy": "B 61%, N 38%", "motion": "bends BN₂ groups"}, {"frequency_cm-1": 589, "symmetry": "Au", "relative_intensity": null, "raman_active": false, "kinetic_energy": "B 61%, N 38%", "motion": "bends BN₂ groups"}, {"frequency_cm-1": 589, "symmetry": "B3g", "relative_intensity": null, "raman_active": true, "kinetic_energy": "B 61%, N 38%", "motion": "bends BN₂ groups"}, {"frequency_cm-1": 589, "symmetry": "B2u (∥ b)", "relative_intensity": 10, "raman_active": false, "kinetic_energy": "B 61%, N 38%", "motion": "bends BN₂ groups"}, {"frequency_cm-1": 626, "symmetry": "Ag", "relative_intensity": null, "raman_active": true, "kinetic_energy": "B 73%, N 26%", "motion": "bends BN₂ groups"}, {"frequency_cm-1": 626, "symmetry": "B3u (∥ a)", "relative_intensity": 4, "raman_active": false, "kinetic_energy": "B 73%, N 27%", "motion": "bends BN₂ groups"}, {"frequency_cm-1": 631, "symmetry": "B1u (∥ c)", "relative_intensity": 0, "raman_active": false, "kinetic_energy": "B 71%, N 28%", "motion": "bends BN₂ groups"}, {"frequency_cm-1": 637, "symmetry": "B2g", "relative_intensity": null, "raman_active": true, "kinetic_energy": "B 66%, N 33%", "motion": "bends BN₂ groups"}, {"frequency_cm-1": 1078, "symmetry": "Ag", "relative_intensity": null, "raman_active": true, "kinetic_energy": "N 100%", "motion": "stretches B–N symmetrically"}, {"frequency_cm-1": 1078, "symmetry": "B2g", "relative_intensity": null, "raman_active": true, "kinetic_energy": "N 100%", "motion": "stretches B–N symmetrically"}, {"frequency_cm-1": 1079, "symmetry": "B1u (∥ c)", "relative_intensity": 0, "raman_active": false, "kinetic_energy": "N 100%", "motion": "stretches B–N symmetrically"}, {"frequency_cm-1": 1082, "symmetry": "B3u (∥ a)", "relative_intensity": 0, "raman_active": false, "kinetic_energy": "N 99%", "motion": "stretches B–N symmetrically"}, {"frequency_cm-1": 1716, "symmetry": "B1u (∥ c)", "relative_intensity": 100, "raman_active": false, "kinetic_energy": "B 73%, N 27%", "motion": "stretches B–N antisymmetrically"}, {"frequency_cm-1": 1729, "symmetry": "Ag", "relative_intensity": null, "raman_active": true, "kinetic_energy": "B 73%, N 27%", "motion": "stretches B–N antisymmetrically"}, {"frequency_cm-1": 1757, "symmetry": "B3u (∥ a)", "relative_intensity": 16, "raman_active": false, "kinetic_energy": "B 72%, N 28%", "motion": "stretches B–N antisymmetrically"}, {"frequency_cm-1": 1794, "symmetry": "B2g", "relative_intensity": null, "raman_active": true, "kinetic_energy": "B 70%, N 30%", "motion": "stretches B–N antisymmetrically"}]}, "structure": {"cell": {"a": 11.639, "b": 3.889, "c": 8.989}, "sites": [["Ca", "4c", 0.0898, 0.25, 0.1091], ["Ca", "4c", 0.17, 0.25, 0.5502], ["B", "4c", 0.3346, 0.25, 0.3185], ["N", "4c", 0.2871, 0.25, 0.1837], ["N", "4c", 0.3775, 0.25, 0.4575], ["Cl", "4c", 0.4387, 0.25, 0.8471]], "relaxed_in": "r²SCAN", "starting_structure": "a measured one from the Crystallography Open Database"}, "ground_state": {"method": "r²SCAN", "program": "dft", "energy_above_hull_meV_per_atom": 0, "magnetic_order": "none"}, "notes_on_the_results": {"notes": ["The Born charges, as means over directions and each element's atoms, are 2.36 for Ca, 1.10 for B, −2.28 for N and −1.27 for Cl. A line's dipole needn't follow from the mean Born charges, since their principal values run from −0.12 to 3.42 for B and from −3.35 to −1.61 for N."]}, "run_times": {"this_property": ["r²SCAN DFPT Γ-point phonons, permittivity and Born charges with their ground state (24 atoms, 24 k-points, further k-points of its own for the field's response): 36 s on 16 vCPUs (AMD EPYC)."]}}